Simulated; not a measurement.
{"reaction": "Nb(SiH3)Cl4 → NbCl4 + SiH3", "what": "Loss of SiH3 from tetrachloro(silyl)niobium as a radical, in the gas", "ligands": {"SiH3": "silyl"}, "about": "Each species is calculated as one uncharged molecule in vacuum, in its lowest form found, whatever its form in a real solid, liquid or vapour. Molecules are chosen to fill series, and some have never been made.", "series": ["Loss of X from NbCl4X as a radical, in the gas"], "method": {"program": "The DFT code, in Gaussian basis sets, with all electrons and scalar relativity (X2C).", "structures": "Shapes, conformers and spins were searched with the learned potential OrbMol-v2. The lowest few of each spin were then relaxed in PBE0-D3(BJ), which also gave the harmonic vibrations. That used x2c-TZVPPall on C and H, and the energies' basis on other atoms.", "energies": "Single points on those structures, each with a search for lower electronic states, in x2c-TZVPPall (quadruple zeta from K on) with added diffuse functions, and with no counterpoise correction. Open shells are unrestricted, and so is a singlet where that lowers it. Each species has the spin that is lowest in ωB97M-V, which is the main method. ωB97M(2) is a double hybrid. Its second-order term can fail badly for a partly filled d shell, above all in the first row.", "CCSD(T)": "On restricted Hartree–Fock orbitals, in x2c-TZVPPall, plus MP2's change on going to x2c-QZVPPall with added diffuse functions. Hf to Hg instead have cc-pwCVTZ-PP and cc-pwCVQZ-PP, with core potentials. The valence is correlated, with any shells just under it, and the rest is frozen. It isn't extrapolated to a complete basis.", "thermal_terms": "An ideal gas at 1 bar, of rigid rotors with PBE0-D3(BJ)'s unscaled harmonic vibrations. The entropy of modes under about 100 cm⁻¹ is damped by Grimme's formula. Only one conformer counts, so entropies and free energies of floppy molecules are rough. All the methods share these terms, and the spin–orbit shift.", "charges_and_bond_orders": "Intrinsic charges and spin populations come from the DFT code's own form of intrinsic atomic orbitals, and bond orders are Wiberg–Mayer indices in similar orbitals.", "spin_orbit_coupling": "Its shift is that of self-consistent two-component PBE0, in a triple-zeta basis with spin–orbit core potentials on heavy atoms. A light degenerate radical has its first-order lowering instead, and a free F, Cl or Br atom has its hydride's shift plus that lowering (an atom's from the DFT code's built-in PBE atom)."}, "check_against_measurements": "This reaction counts as unchecked, as the check had too few cases like it. On 30 measured transition metals' bond enthalpies (nearly all to F, Cl or methyl, and none of them to Zr or Hf), ωB97M-V is off by a mean of 18 kJ/mol (4.8%), and passes the marks that were set beforehand.", "check_of_the_search": "Of 139 random reactions that were searched again, with 2.5 times the effort and other random starts, 0 of 263 species and 2 of 32 saddles came out over 4 kJ/mol lower. The largest fall in a barrier was 41 kJ/mol (13%). The reaction enthalpies moved by a mean of 0.1 kJ/mol (0.04%). That leaves out 1 whose repeat hadn't ended.", "products_less_reactants": {"enthalpy_at_298_K_kJ_per_mol": {"ωB97M-V": 134.5, "PBE0-D3(BJ)": 136.4, "r²SCAN-D4": 136.1, "ωB97M(2)": 145.1, "CCSD(T)": 144.4}, "agreement": "The 5 values agree on its sign. They span 11 kJ/mol, or 8% of ωB97M-V's.", "its_parts_kJ_per_mol": {"ωB97M-V electronic energy": 142.8, "spin–orbit shift": -0.2, "PBE0-D3(BJ) zero-point energy": -10.5, "heating to 298 K": 2.4}, "PBE0-D3(BJ)_entropy_at_298_K_J_per_mol_K": 165, "ωB97M-V_Gibbs_energy_at_1_bar_kJ_per_mol": {"298 K": 85, "500 K": 52, "700 K": 20}, "D3(BJ)_dispersion's_part_of_PBE0's_value_kJ_per_mol": 14.8}, "the_broken_bond_in_PBE0-D3(BJ)": {"ligand": "SiH3", "distances_Å": {"Nb–Si": 2.636}, "bond_order": 0.87, "relaxed_force_constant_N_per_m": 126, "ligand's_intrinsic_charge_e": -0.03, "ligand's_Bader_charge_e": 0.07, "electronic_energy_to_part_the_unrelaxed_fragments_kJ_per_mol": 188, "their_relaxation_afterwards_kJ_per_mol": {"the rest": -43, "the ligand": -1}}, "ceilings_on_the_rate": {"method": "A rough ceiling, as no path was searched: the equilibrium constant, times the rate at which the two products would rejoin if every collision of hard spheres 5 Å across did so, and at most kT/h. A barrier to rejoining, a change of spin or the need to line up makes the real rate lower, perhaps by powers of ten. It's the forward rate alone, in the high-pressure limit, so a small molecule at a reactor's pressure can be far slower, and a surface far faster. The rates aren't checked against measurements, and an error of 10 kJ/mol changes one 8-fold at 300 °C. The methods share their entropies, whose error can be tenfold too, and isn't in the spread.", "200 °C": {"log10_of_the_rate_per_s": {"ωB97M-V": 3.6, "PBE0-D3(BJ)": 3.4, "r²SCAN-D4": 3.5, "ωB97M(2)": 2.5, "CCSD(T)": 2.5}, "spread_across_methods_in_powers_of_ten": 1.2, "in_ωB97M-V": {"set_by": "the products' parting", "ΔH_kJ_per_mol": 133, "log10_of_the_prefactor_of_exp(−ΔH/RT)_per_s": 18.3}}, "300 °C": {"log10_of_the_rate_per_s": {"ωB97M-V": 6.2, "PBE0-D3(BJ)": 6.0, "r²SCAN-D4": 6.0, "ωB97M(2)": 5.2, "CCSD(T)": 5.3}, "spread_across_methods_in_powers_of_ten": 1.0, "in_ωB97M-V": {"set_by": "the products' parting", "ΔH_kJ_per_mol": 131, "log10_of_the_prefactor_of_exp(−ΔH/RT)_per_s": 18.1}}, "400 °C": {"log10_of_the_rate_per_s": {"ωB97M-V": 7.9, "PBE0-D3(BJ)": 7.8, "r²SCAN-D4": 7.8, "ωB97M(2)": 7.1, "CCSD(T)": 7.2}, "spread_across_methods_in_powers_of_ten": 0.8, "in_ωB97M-V": {"set_by": "the products' parting", "ΔH_kJ_per_mol": 130, "log10_of_the_prefactor_of_exp(−ΔH/RT)_per_s": 18.0}}}, "species": [{"species": "Nb(SiH3)Cl4", "name": "tetrachloro(silyl)niobium", "formula": "H3Cl4NbSi", "spin": "singlet", "starts_relaxed": {"by the learned potential": 16, "by DFT, until clearly higher": 1}, "in_PBE0-D3(BJ)": {"bonds_to_the_centre": [{"ligand": "SiH3", "count": 1, "distances_Å": {"Nb–Si": 2.636}, "bond_order": 0.87, "relaxed_force_constant_N_per_m": 126, "ligand's_intrinsic_charge_e": -0.03}, {"ligand": "Cl", "count": 1, "distances_Å": {"Nb–Cl": 2.266}, "bond_order": 1.04, "relaxed_force_constant_N_per_m": 247, "ligand's_intrinsic_charge_e": -0.26}, {"ligand": "Cl", "count": 1, "distances_Å": {"Nb–Cl": 2.254}, "bond_order": 1.06, "relaxed_force_constant_N_per_m": 262, "ligand's_intrinsic_charge_e": -0.25}, {"ligand": "Cl", "count": 2, "distances_Å": {"Nb–Cl": 2.298}, "bond_order": 0.96, "relaxed_force_constant_N_per_m": 220, "ligand's_intrinsic_charge_e": -0.28}], "angles_degrees": {"Cl–Nb–Cl": [95, 97, 124, 154], "Cl–Nb–Si": [77, 118]}, "centre's_charge_e": {"intrinsic": 1.1, "Bader": 1.99}, "dipole_moment_D": 0.33, "highest_filled_level_eV": -7.65, "orbital_gap_eV": 3.94, "zero_point_energy_kJ_per_mol": 78.9, "entropy_at_298_K_J_per_mol_K": 431, "strongest_harmonic_infrared_bands_[cm⁻¹,km/mol]": [[389, 63], [409, 158], [842, 337], [2226, 78], [2237, 62]], "atoms_Å": "Nb 0.000 0.000 0.000; Si -1.204 -0.344 -2.320; H -2.561 0.168 -1.973; H -1.302 -1.762 -2.745; H -0.635 0.468 -3.423; Cl -1.213 0.887 1.697; Cl 2.165 -0.607 0.164; Cl -0.908 -2.101 0.200; Cl 0.340 2.013 -1.055"}}, {"species": "NbCl4", "name": "niobium tetrachloride", "formula": "Cl4Nb", "spin": "doublet", "⟨S²⟩_in_ωB97M-V": 0.753, "starts_relaxed": {"by the learned potential": 16, "by DFT, until clearly higher": 5}, "in_PBE0-D3(BJ)": {"bonds_to_the_centre": [{"ligand": "Cl", "count": 4, "distances_Å": {"Nb–Cl": 2.266}, "bond_order": 1.05, "relaxed_force_constant_N_per_m": 267, "ligand's_intrinsic_charge_e": -0.29}], "angles_degrees": {"Cl–Nb–Cl": [106, 118]}, "centre's_charge_e": {"intrinsic": 1.18, "Bader": 2.12}, "centre's_intrinsic_spin_population": 0.91, "dipole_moment_D": 0.0, "highest_filled_level_eV": -6.36, "orbital_gap_eV": 2.58, "zero_point_energy_kJ_per_mol": 13.0, "entropy_at_298_K_J_per_mol_K": 378, "strongest_harmonic_infrared_bands_[cm⁻¹,km/mol]": [[109, 4], [415, 103], [442, 233]], "atoms_Å": "Nb 0.000 0.000 0.000; Cl 0.593 -2.025 -0.827; Cl -2.192 0.345 0.462; Cl 0.523 1.496 -1.620; Cl 1.076 0.185 1.986"}}, {"species": "SiH3", "name": "silyl radical", "formula": "H3Si", "smiles": "[SiH3]", "spin": "doublet", "⟨S²⟩_in_ωB97M-V": 0.751}], "run_times": ["search over shapes, conformers and spins, with the learned potential OrbMol-v2, 3 runs (4 to 9 atoms): 11 to 34 s each on 4 vCPUs (AMD EPYC).", "PBE0-D3(BJ) relaxations and vibrations, in the DFT code (9 atoms): 297 s on 8 vCPUs (AMD EPYC).", "single points in four functionals, with PBE0's charges and bond orders, in the DFT code (9 atoms): 140 s on 8 vCPUs (AMD EPYC).", "PBE0-D3(BJ) relaxations and vibrations, in the DFT code, 2 runs (4 to 5 atoms): 9 to 1,064 s each on 4 vCPUs (AMD EPYC).", "single points in four functionals, with PBE0's charges and bond orders, in the DFT code, 2 runs (4 to 5 atoms): 11 to 100 s each on 4 vCPUs (AMD EPYC).", "PBE0 single points without and with spin–orbit coupling, in the DFT code, 3 runs (4 to 9 atoms): 4 to 57 s each on 4 vCPUs (AMD EPYC).", "CCSD(T) in a triple-zeta basis, and MP2 in a quadruple-zeta one, in the DFT code (9 atoms): 115 s on 16 vCPUs (AMD EPYC).", "CCSD(T) in a triple-zeta basis, and MP2 in a quadruple-zeta one, in the DFT code (5 atoms): 465 s on 8 vCPUs (AMD EPYC).", "CCSD(T) in a triple-zeta basis, and MP2 in a quadruple-zeta one, in the DFT code (4 atoms): 4 s on 4 vCPUs (AMD EPYC).", "PBE0-D3(BJ) single points of the two unrelaxed fragments, in the DFT code (5 atoms): 20 s on 4 vCPUs (AMD EPYC)."]}